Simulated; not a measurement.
{"formula": "C9H9BrN2O4", "space_group": "P-1", "property": "Bader charges", "method": {"name": "r²SCAN+rVV10, with Bader's analysis of the density", "program": "our DFT code", "known_error": "In our tests on over 100 crystals, our DFT code's and VASP's mean charges of an element differed by 0.01 e in the median, and by about 0.3 e at most, in perchlorates, where our DFT code's match a calculation with all the electrons."}, "notes": ["Sites are numbered by element in the order of the structure's list, and are given only where an element's atoms differ by 0.05 e or more.", "A Bader charge is not an oxidation state: in a salt it's usually smaller, and in an alloy it also counts how the atoms share the space.", "Our own script averages the atoms' charges, and gives any maximum of the density on a bond between two like atoms of a non-metal or metalloid to those atoms.", "The remaining notes are on the crystal's structure and ground state.", "In a crystal of molecules, the gap in r²SCAN+rVV10 was typically 35 to 45% narrower than by G₀W₀ in our tests."], "structure": {"cell": {"a": 5.613, "b": 9.448, "c": 10.088, "alpha": 82.72, "beta": 75.85, "gamma": 86.72}, "sites": [["C", "2i", 0.0614, 0.0823, 0.1224], ["C", "2i", 0.0897, 0.4072, 0.2924], ["C", "2i", 0.1165, 0.293, 0.5341], ["C", "2i", 0.1421, 0.716, 0.3852], ["C", "2i", 0.1654, 0.2798, 0.9443], ["C", "2i", 0.1792, 0.8603, 0.8424], ["C", "2i", 0.212, 0.3431, 0.4023], ["C", "2i", 0.2315, 0.1519, 0.0173], ["C", "2i", 0.2411, 0.7358, 0.9127], ["H", "2i", 0.1095, 0.9827, 0.1773], ["H", "2i", 0.1243, 0.579, 0.075], ["H", "2i", 0.2449, 0.2541, 0.5959], ["H", "2i", 0.2512, 0.6276, 0.5461], ["H", "2i", 0.267, 0.4382, 0.7847], ["H", "2i", 0.4107, 0.3405, 0.3675], ["H", "2i", 0.4186, 0.1114, 0.9864], ["H", "2i", 0.4211, 0.6831, 0.8903], ["H", "2i", 0.4948, 0.3082, 0.8082], ["O", "2i", 0.1442, 0.5773, 0.6807], ["O", "2i", 0.1847, 0.7652, 0.2628], ["O", "2i", 0.2274, 0.4457, 0.1772], ["O", "2i", 0.3219, 0.67, 0.4423], ["N", "2i", 0.0696, 0.6696, 0.0168], ["N", "2i", 0.323, 0.3513, 0.8421], ["Br", "2i", 0.414, 0.9577, 0.6978]], "relaxed_in": "r²SCAN+rVV10", "starting_structure": "a measured one from the Crystallography Open Database"}, "values": {"mean_charges_e": {"C": 0.55, "H": 0.32, "O": -1.25, "N": -1.35, "Br": -0.05}, "charges_of_unlike_sites_e": {"C1": 0.0, "C2": 1.71, "C3": -0.04, "C4": 1.67, "C5": 1.16, "C6": -0.06, "C7": -0.04, "C8": 0.01, "C9": 0.51, "H1": 0.15, "H2": 0.55, "H3": 0.11, "H4": 0.66, "H5": 0.52, "H6": 0.09, "H7": 0.08, "H8": 0.17, "H9": 0.51}, "mean_basin_volumes_Å3": {"C": 9.0, "H": 4.0, "O": 16.6, "N": 14.6, "Br": 36.7}}, "ground_state": {"method": "r²SCAN+rVV10", "program": "our DFT code", "energy_above_hull_meV_per_atom": 242, "magnetic_order": "none"}, "notes_on_the_results": {"notes": ["The basins leave out 3% of the cell, where the density is under 0.001 electrons per bohr³."]}, "run_times": {"this_property": ["Our DFT code, r²SCAN+rVV10 single point with Bader charges (50 atoms, 84 k-points): 27 s on 16 vCPUs (AMD EPYC)."]}}